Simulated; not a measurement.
{"formula": "YSc4Pd5", "space_group": "P4/mmm", "property": "plasma frequency and Fermi velocity", "method": {"name": "r²SCAN", "program": "The DFT code and BoltzTraP2 26.3.1", "known_error": "In our tests on 28 metals, its plasma frequencies missed the measured ones by 13% in the median and were mostly too high, most of all in the magnets Fe and FeSn, at 1.7 and 2.6 times the measured."}, "notes": ["BoltzTraP2 interpolated the bands from 1834 irreducible k-points. The sums over the Fermi surface are at 300 K, without spin–orbit coupling. The plasma frequency is Drude's, unscreened. All electrons are taken to have one mean free path λ, which isn't calculated. Correlations that make electrons heavier are left out."], "structure": {"cell": {"a": 3.339, "c": 16.624}, "sites": [["Y", "1a", 0, 0, 0], ["Sc", "2g", 0, 0, 0.2085], ["Sc", "2g", 0, 0, 0.4031], ["Pd", "1d", 0.5, 0.5, 0.5], ["Pd", "2h", 0.5, 0.5, 0.1177], ["Pd", "2h", 0.5, 0.5, 0.3085]], "relaxed_in": "r²SCAN", "starting_structure": "a calculated one from the Alexandria database"}, "values": {"plasma_frequency_eV": 5.18, "rms_fermi_velocity_1e5_m_per_s": 5.89, "resistivity_times_mean_free_path_1e-16_ohm_m2": 11.3, "lowest_plasma_frequency_eV": 3.18, "highest_plasma_frequency_eV": 5.93, "resistivity_times_mean_free_path_along_best_axis_1e-16_ohm_m2": 8.82, "resistivity_times_mean_free_path_along_worst_axis_1e-16_ohm_m2": 25.3}, "ground_state": {"method": "r²SCAN", "program": "dft", "energy_above_hull_meV_per_atom": 9, "magnetic_order": "none"}, "notes_on_the_results": {"notes": ["The plasma frequency is 5.93 eV in the ab plane and 3.18 along c, with a root mean square of 5.18. On their own k-mesh, these sums have 0.55 states per eV and atom at the Fermi level.", "The resistivity times λ is 8.82 × 10⁻¹⁶ Ω m² in the ab plane and 25.3 along c, with a harmonic mean of 11.3."]}, "run_times": {"this_property": ["r²SCAN single point with band energies (10 atoms, 288 k-points, bands at 56 k-points): 26 s on 4 vCPUs (AMD EPYC).", "r²SCAN single point with band energies, 9 runs (10 atoms, 288 k-points): from 14 s (bands at 128 k-points) to 33 s (bands at 917 k-points) on 16 vCPUs (AMD EPYC), summing to 3.3 min.", "BoltzTraP2, band interpolation and Boltzmann transport, 5 runs (10 atoms): from 10 s (9 bands, 128 irreducible k-points) to 39 s (10 bands, 1,834 irreducible k-points) on 4 vCPUs (AMD EPYC), summing to 84 s.", "Together these used 60 vCPU-minutes."]}}